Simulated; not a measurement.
{"formula": "Na2Ni2TiS4", "space_group": "C2/m", "property": "Bader charges", "method": {"name": "r²SCAN, with Bader's analysis of the density", "program": "our DFT code", "known_error": "In our tests on over 100 crystals, our DFT code's and VASP's mean charges of an element differed by 0.01 e in the median, and by about 0.3 e at most, in perchlorates, where our DFT code's match a calculation with all the electrons."}, "notes": ["Sites are numbered by element in the order of the structure's list, and are given only where an element's atoms differ by 0.05 e or more.", "A Bader charge is not an oxidation state: in a salt it's usually smaller, and in an alloy it also counts how the atoms share the space.", "Our own script averages the atoms' charges, and gives any maximum of the density on a bond between two like atoms of a non-metal or metalloid to those atoms.", "Electrons between the atoms, as in an electride, count as an atom's unless the density has a maximum there.", "The remaining notes are on the crystal's structure and ground state.", "r²SCAN can give a metal moments that are too large, or that the real one lacks, and can choose the wrong order."], "caution": "The crystal's structure or ground state is in some doubt; see the notes after the results.", "structure": {"cell": {"a": 13.262, "b": 3.547, "c": 6.919, "beta": 110.86}, "sites": [["Na", "4i", 0.1325, 0, 0.5566], ["Ni", "4i", 0.3184, 0, 0.0087], ["Ti", "2a", 0, 0, 0], ["S", "4i", 0.2005, 0, 0.1938], ["S", "4i", 0.4865, 0, 0.2388]], "relaxed_in": "r²SCAN", "starting_structure": "a calculated one from the Alexandria database"}, "values": {"mean_charges_e": {"Na": 0.87, "Ni": 0.44, "Ti": 1.77, "S": -1.1}, "charges_of_unlike_sites_e": {"S1": -1.02, "S2": -1.17}, "mean_basin_volumes_Å3": {"Na": 9.1, "Ni": 11.5, "Ti": 9.2, "S": 25.4}}, "ground_state": {"method": "r²SCAN", "program": "our DFT code", "energy_above_hull_meV_per_atom": 30, "magnetic_order": "ferrimagnetic", "kind_of_order_is_decided_in_this_method": false}, "notes_on_the_results": {"notes": ["The remaining notes are on the crystal's structure and ground state.", "The magnetic order is undecided, since the lowest states are too close to rank with confidence."]}, "run_times": {"this_property": ["Our DFT code, r²SCAN single point with Bader charges (9 atoms, 768 k-points, spin-polarised): 98 s on 16 vCPUs (Intel Xeon)."]}}